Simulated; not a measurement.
{"formula": "CuBr2", "space_group": "C2/m", "property": "orbital make-up of the electronic states", "method": {"name": "r²SCAN+U+rVV10 (U = 3 eV on Cu), with Löwdin's projections of the states", "program": "our DFT code", "known_error": "In our tests on eleven compounds of Cr to Ni, VASP's U, which acts on other orbitals than our DFT code's, gave the d states 1 to 9 points more of the valence edge, in one made the lowest empty state another band's, and moved the d states' centre up by up to 0.4 eV and the anion's p down by up to 0.6 in the five where those were compared, while another choice of orbitals often changes a share by 10 to 60% of itself."}, "notes": ["Our DFT code projects the states on free atoms' orbitals, made orthogonal by Löwdin's method, and our own script averages over energy, so counts and shares are approximate.", "A shell's centre is the mean energy of the middle 80% of its filled states, over all its element's atoms, and its marks are the means around their 10% and 90% points. Its count includes its share of the bonds, so a formally empty shell has one too.", "Energies are from the valence-band top, and states are counted down to −12 eV, or −17 for Br 4p. A shell may have gaps between its marks, so its centre is a mean and needn't be a level. Weight in a distant band can pull a mark far out, and the centre too.", "The U lowers the filled states of the shell that it acts on and raises the empty ones, so these figures depend on its size.", "The shares of the highest filled and the lowest empty state are means over any states that are degenerate with them. Those within 0.3 eV can differ, since a flatter band nearby can outweigh that state.", "The rest of the states lies in shells that aren't named, such as most elements' outer s, or in no orbital, as between the atoms. Most metals' empty p shells aren't projected on, so their neighbours' counts and shares take in part of that weight.", "These states are calculated without spin–orbit coupling, which would split Br 4p.", "The remaining notes are on the crystal's structure and ground state.", "A non-collinear magnetic order, of which none was calculated, may be lower.", "In our tests on five chlorides and bromides, the gap in r²SCAN with a U was up to 1.5 eV too narrow.", "r²SCAN+U+rVV10 can choose the wrong magnetic order, or give one to a crystal that really has none."], "caution": "The crystal's structure or ground state is in some doubt; see the notes after the results.", "structure": {"cell": {"a": 7.066, "b": 3.479, "c": 6.967, "beta": 118.8}, "sites": [["Cu", "2a", 0, 0, 0], ["Br", "4i", 0.269, 0, 0.7595]], "relaxed_in": "r²SCAN+U+rVV10 (U = 3 eV on Cu)", "starting_structure": "a measured one from the Crystallography Open Database"}, "values": {"filled_shells": {"Cu 3d": {"electrons_per_atom": 9.5, "centre_eV": -3.44, "lower_mark_eV": -4.9, "upper_mark_eV": -2.0}, "Br 4p": {"electrons_per_atom": 5.4, "centre_eV": -2.22, "lower_mark_eV": -4.5, "upper_mark_eV": -0.5}}, "shares_within_0.3_eV_of_the_valence_band_top_percent": {"Br 4p": 84, "Cu 3d": 15, "the rest": 1}, "shares_within_0.3_eV_of_the_conduction_band_bottom_percent": {"Br 4p": 54, "Cu 3d": 44, "the rest": 2}, "shares_of_the_highest_filled_state_percent": {"Br 4p": 87, "Cu 3d": 13, "the rest": 1}, "shares_of_the_lowest_empty_state_percent": {"Cu 3d": 49, "Br 4p": 48, "the rest": 3}}, "ground_state": {"method": "r²SCAN+U+rVV10", "program": "our DFT code", "energy_above_hull_meV_per_atom": 0, "magnetic_order": "antiferromagnetic"}, "notes_on_the_results": {"notes": ["The remaining notes are on the crystal's structure and ground state.", "Learned potentials relaxed some other structures of this formula and put them higher, and DFT didn't calculate them, so one may still be lower.", "In its magnetic order, a distortion strains the crystal by up to 0.2% and shifts atoms by up to 0.01 Å, which is averaged out in the structure that is given.", "The electrons with a U may settle in several states, and this is the lowest that a search found in this cell."]}, "run_times": {"this_property": ["Our DFT code, r²SCAN+U+rVV10 single point with density of states (12 atoms, 100 k-points, 648-point k-mesh for the density of states, spin-polarised): 69 s on 16 vCPUs (AMD EPYC)."]}}